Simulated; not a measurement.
{"formula": "Na2FeOsO6", "space_group": "C2/m", "property": "magnetic ordering temperature, exchange couplings and magnons", "method": {"name": "r²SCAN linear response, with a classical Monte Carlo", "program": "The DFT code and UppASD 6.0.2"}, "notes": ["The spins are turned slightly, with all the electrons free to relax, and the energy is mapped on E = −Σ J e·e over pairs of unit vectors, so a positive J favours parallel spins.", "The response leaves out the U with which the crystal was relaxed.", "The Curie–Weiss temperature is much rougher than an ordering temperature, and can have the wrong sign where couplings compete.", "A coupling's neighbours are the number of such pairs that an atom of its first site has, on average.", "The values leave out spin–orbit coupling.", "The remaining notes are on the crystal's structure and ground state.", "The magnetic orders were compared without spin–orbit coupling, which is strong on Os, and can change which is lowest.", "r²SCAN+U can choose the wrong magnetic order, or give one to a crystal that really has none."], "caution": "Some of these results are doubtful; see the notes after them.", "values": {"curie_temperature_K": 144, "mean_field_temperature_K": 233, "curie_weiss_temperature_K": 233, "model_keeps_the_order": true, "magnon_bandwidth_meV": 64, "spin_wave_stiffness_meV_Å2": 74, "exchange_stiffness_pJ_per_m": 1.1, "mean_spins_with_what_they_induce_μB": {"Fe": 4.0}, "chief_couplings": [{"pair": "Fe–Fe", "distance_Å": 5.36, "neighbours": 10, "J_meV": 7.7}, {"pair": "Fe–Fe", "distance_Å": 5.41, "neighbours": 2, "J_meV": 8.7}, {"pair": "Fe–Fe", "distance_Å": 7.54, "neighbours": 2, "J_meV": -6.2}, {"pair": "Fe–Fe", "distance_Å": 7.63, "neighbours": 4, "J_meV": -6.1}]}, "structure": {"cell": {"a": 9.24, "b": 5.409, "c": 5.377, "beta": 125.36}, "sites": [["Na", "4i", 0.2493, 0, 0.7383], ["Fe", "2a", 0, 0, 0], ["Os", "2d", 0, 0.5, 0.5], ["O", "4i", 0.259, 0, 0.1787], ["O", "8j", 0.042, 0.257, 0.3016]], "relaxed_in": "r²SCAN+U (U = 2.5 eV on Fe)", "starting_structure": "a calculated one from the Alexandria database"}, "ground_state": {"method": "r²SCAN+U", "program": "dft", "energy_above_hull_meV_per_atom": 13, "magnetic_order": "ferrimagnetic"}, "notes_on_the_results": {"notes": ["An oxide or a halide without a gap is often a false metal, whose couplings can be far from the real crystal's.", "In this calculation it is a metal. The moment on Os (0.43 μB) counts as induced, and not as a spin. Induced moments are by Hirshfeld's partitioning.", "All of one atom's couplings add up to: Fe +60.2 meV. The model fades them out between 12 and 24 Å, and each sum is of the faded ones, though the chief couplings are given whole.", "In the model this order is stable against every small turn, so no spiral, canting or other order lies lower.", "Couplings that oppose this order cancel 39% of those that favour it. The Monte Carlo's figure is sensitive to errors in that share.", "The magnons are from linear spin-wave theory without anisotropy. Their stiffness is the geometric mean of three principal values that run from 58 to 91 meV Å². The higher magnons would be broadened by the electrons' spin flips.", "The response is on a k-mesh of 729 points, with a smearing of 0.1 eV.", "A metal's distant couplings converge slowly. In our test on 142 metals of up to 16 atoms, by the force theorem, a k-mesh 1.5 times as fine, with the couplings faded out by 36 Å, changed the mean-field temperature by a median 1%. It changed those stiffnesses and magnon speeds that we would give as values by a median 3%, and one in ten by over 14%, and it reversed the order's stability against small turns in 9 of the metals.", "The remaining notes are on the crystal's structure and ground state.", "The crystal comes out as a metal with its U, which suits insulators: a U favours moments, and an order of charges or orbitals that would open a gap can be missed."]}, "run_times": {"this_property": ["r²SCAN single point (10 atoms, 5×5×5 k-mesh, spin-polarised, light settings): 31 s on 4 vCPUs (Intel Xeon).", "r²SCAN single point with exchange couplings (10 atoms, 9×9×9 k-mesh, spin-polarised): 8.4 min on 4 vCPUs (Intel Xeon).", "UppASD, classical Heisenberg Monte Carlo temperature scan with the model's ground state and spin waves (1 spin and 269 couplings per cell, supercells of some thousands of spins): 3.7 min on 2 vCPUs (AMD EPYC).", "Together these used 43 vCPU-minutes."]}}